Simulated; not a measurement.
{"material": "amorphous Sc₄₆Al₃₃La₂₁ oxide", "nominal_atomic_percent": {"Al": 13.2, "La": 8.4, "O": 60.0, "Sc": 18.4}, "how_its_cells_were_made": "The learned potential PET-MAD-S 1.6 cooled 6 melts of about 100 atoms (starting temperature 3600 to 3900 K) at 78 to 86 K/ps, with its pressure corrected to DFT's, to 45% of their starting temperature, and then to 300 K in a few ps. VASP, in r²SCAN+rVV10 without spin, then relaxed each glass's atoms and volume at 0 K. Springs kept the hot anions from pairing. So fast a quench leaves more disorder than a real glass has, and the composition may really crystallise or unmix.", "cell": "Number 4 of 6. One cell's values scatter about the glass's.", "atoms_in_the_cell": {"Al": 13, "La": 8, "O": 60, "Sc": 19}, "structure": {"method": "A learned potential's quench, last relaxed in r²SCAN+rVV10 by our DFT code.", "cubic_cell_side_angstrom": 10.777, "positions_angstrom": {"Al": [[1.41, 6.46, 6.73], [1.69, 4.33, 1.31], [7.9, 4.71, 1.04], [6.55, 2.81, 10.43], [8.99, 10.21, 0.59], [4.18, 5.31, 10.35], [7.35, 3.75, 4.2], [6.54, 4.0, 7.19], [0.89, 10.63, 8.33], [9.22, 5.66, 9.23], [3.21, 0.81, 7.14], [3.6, 4.19, 7.44], [3.93, 7.59, 4.91]], "La": [[10.12, 6.92, 1.99], [0.62, 9.12, 5.08], [6.74, 7.48, 10.52], [3.34, 1.91, 10.31], [0.56, 2.45, 6.76], [5.24, 10.35, 2.17], [8.61, 9.21, 7.57], [3.65, 8.46, 8.85]], "O": [[0.92, 5.09, 2.72], [6.57, 0.02, 4.61], [7.94, 10.07, 9.98], [7.24, 8.48, 5.82], [6.24, 8.65, 8.23], [8.98, 2.71, 6.7], [0.95, 3.48, 10.68], [4.97, 6.24, 1.15], [2.26, 7.04, 5.27], [8.31, 10.5, 2.2], [3.15, 4.31, 9.1], [7.2, 0.43, 7.34], [0.14, 9.09, 7.73], [5.07, 4.96, 7.01], [9.7, 8.32, 3.74], [5.1, 9.26, 10.71], [0.18, 4.11, 5.17], [0.3, 2.33, 2.56], [10.61, 6.12, 10.37], [2.13, 4.82, 6.68], [3.93, 8.32, 3.3], [4.14, 0.37, 5.63], [4.35, 10.71, 8.22], [8.52, 2.39, 3.8], [2.87, 0.32, 1.33], [9.5, 4.23, 1.49], [10.16, 0.82, 8.31], [9.41, 10.74, 5.01], [8.94, 7.38, 8.93], [5.43, 6.69, 4.91], [7.72, 6.29, 1.77], [7.62, 5.43, 7.12], [5.67, 1.23, 10.69], [2.86, 3.1, 1.65], [3.73, 2.52, 6.96], [4.31, 8.36, 6.47], [2.54, 5.62, 0.38], [1.99, 1.35, 8.56], [4.87, 6.56, 9.32], [8.58, 4.99, 4.34], [2.6, 2.79, 4.54], [4.93, 3.75, 10.73], [6.52, 2.98, 5.63], [10.37, 0.53, 0.84], [1.51, 8.02, 1.67], [3.53, 5.39, 3.22], [6.85, 3.38, 1.35], [6.6, 8.48, 2.65], [6.62, 2.96, 8.59], [8.41, 2.32, 10.33], [1.7, 6.91, 8.43], [10.31, 4.68, 8.19], [0.96, 10.63, 3.23], [10.0, 8.76, 0.47], [7.81, 5.16, 10.12], [1.53, 9.65, 9.79], [6.0, 4.48, 3.48], [1.62, 0.1, 6.57], [10.56, 6.8, 6.21], [4.64, 1.8, 3.04]], "Sc": [[8.41, 1.79, 8.4], [1.22, 9.9, 1.14], [0.14, 8.01, 9.51], [9.43, 5.18, 6.2], [2.29, 1.57, 2.9], [10.12, 2.52, 0.53], [5.67, 9.97, 6.34], [4.88, 3.67, 2.09], [1.25, 5.06, 9.37], [6.08, 6.93, 6.78], [10.06, 3.85, 3.41], [7.91, 1.27, 5.47], [4.57, 2.18, 5.02], [6.0, 6.54, 2.98], [9.87, 0.71, 3.08], [7.9, 9.23, 3.96], [2.12, 4.75, 4.46], [3.15, 6.92, 2.01], [6.04, 10.52, 9.41]]}}, "density": {"method": "The volume that VASP's r²SCAN+rVV10 gave after the learned potential's quench.", "known_error": "It was 4% from the measured density (root mean square) in 45 oxide glasses and dense films.", "g_per_cm3": 4.35}, "thermal_conductivity": {"method": "Calculated by the harmonic theory of Allen and Feldman, in r²SCAN+rVV10 without spin, by our plane-wave PAW DFT code. That relaxed the cell's atoms again at its volume, to 0.003 eV/Å, and found its force constants by perturbation theory, at 500 eV and Γ. They were interpolated to 4×4×4 wavevectors, with the long-ranged forces of the Born charges. A mode's diffusivity sums its couplings to the others by the heat flux, and we gave that sum's delta function a Gaussian's standard deviation of 1.2 meV, which is four spacings of the lower half of the modes. The modes have Bose–Einstein statistics, and the structure is frozen at every temperature. Anharmonicity, the long free paths of sound waves, any electrons' heat and a film's interfaces are left out.", "known_error": "It usually reads low, and it failed its check on films. For about 55 bulk oxide glasses at room temperature, it gave a median 0.8 of the measured value, and 0.65 to 1.1 for eight in ten. About a quarter of those were measured as diffusivities, which we multiplied by our own heat capacities. For 19 oxide and nitride films the median was 0.8 too, but that range was 0.5 to 1.6, and it predicted the changes between one laboratory's films no better than assuming none. In–Zn and In–Ga–Zn oxides read 0.45 to 0.75, and no oxide of Hf or Zr could be checked. Other temperatures are nearly unchecked, and the cold values can be much lower still, as Si₃N₄'s was at 100 K.", "at_300_k_w_per_m_k": 1.06, "along_x_y_and_z_at_300_k_w_per_m_k": [1.1, 1.04, 1.03], "by_temperature_w_per_m_k": {"100 K": 0.461, "150 K": 0.689, "200 K": 0.857, "250 K": 0.974, "300 K": 1.06, "400 K": 1.16, "500 K": 1.21, "600 K": 1.25}}, "dielectric_response": {"method": "Perturbation theory in r²SCAN+rVV10 by our DFT code, on a shifted 2×2×2 mesh, with the ions' part from the harmonic modes at Γ. One soft mode can dominate that part in a cell.", "known_error": "These weren't themselves checked against measurements. In 356 oxide cells both constants were a median 2% above those of a method in VASP, whose static constant erred by about 25% against measured oxides. That one was 1.6 to 1.8 times too high for five of nine films with much La or Zr, and only 0.4 to 0.6 of the four highest measured constants, those of Nb₂O₅, SrTa₂O₆, LaLuO₃ and a bismuth borate.", "electronic_dielectric_constant": 3.87, "static_dielectric_constant": 18.4, "mean_born_charges_e": {"Al": 2.81, "La": 4.09, "O": -2.29, "Sc": 3.59}}, "run_times": ["r²SCAN+rVV10 relaxation, perturbation theory with a field and Allen–Feldman sums in our DFT code (100 atoms): 495 s on 16 vCPUs (AMD EPYC)."]}